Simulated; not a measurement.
{"formula": "Sn2Nb2O7", "space_group": "Fd-3m", "property": "relaxed structure and formation energy", "method": {"name": "r²SCAN", "program": "dft", "known_error": "On oxides and halides in our tests, it missed measured formation enthalpies by 0.07 eV per atom and volumes by 1% on average. Its competing phases and elements may have used any of our builds. Put on one zero, their energies agreed within 0.13 meV per atom in nine of ten, but about one magnetic run in fifty ended in another state."}, "notes": ["A learned potential took the relaxation's first steps, and DFT finished it. No distortion of lower symmetry was looked for, except any that an order of spins or orbitals brings, so the crystal may be unstable against one.", "The values with spin–orbit coupling rest on a further run, with no atom moved. All the others leave it out.", "The hull is built from a list of measured and predicted phases of these elements, in the same method. Most of those were relaxed by a learned potential and then loosely by DFT, which in a few left the potential's cell as it was.", "In our tests the cohesive energies of 22 transition metals missed by 0.4 eV per atom on average, and a compound carries its elements' errors in proportion.", "A label such as O1 counts that element's sites, in the structure's order.", "The formation energy is relative to grey Sn, bcc Nb and O₂ molecules.", "Our list of phases has no other structure of this formula, so none was compared.", "The relaxed crystal is itself among the listed phases, one from the Materials Project."], "structure": {"origin_choice": 2, "cell": {"a": 10.618}, "sites": [["Sn", "16c", 0, 0, 0], ["Nb", "16d", 0.5, 0.5, 0.5], ["O", "8a", 0.125, 0.125, 0.125], ["O", "48f", 0.4363, 0.125, 0.125]], "relaxed_in": "r²SCAN", "before_relaxation": {"source": "a calculated one from the Materials Project", "space_group": "Fd-3m", "origin_choice": 2, "cell": {"a": 10.761}, "sites": [["Sn", "16c", 0, 0, 0], ["Nb", "16d", 0.5, 0.5, 0.5], ["O", "8a", 0.125, 0.125, 0.125], ["O", "48f", 0.436, 0.125, 0.125]]}}, "values": {"formation_energy_eV_per_atom": -2.227, "energy_above_hull_meV_per_atom": 144, "cohesive_energy_eV_per_atom": 5.8, "band_gap_eV": 1.03, "gap_is_direct": false, "least_direct_gap_eV": 1.25, "density_g_per_cm3": 5.94, "volume_Å3_per_atom": 13.6, "magnetic_order": "none", "formation_energy_with_spin_orbit_eV_per_atom": -2.221, "band_gap_with_spin_orbit_eV": 1.02, "least_direct_gap_with_spin_orbit_eV": 1.2, "dimensions_of_bonding": 3, "is_polar": false, "nearest_neighbours_Å": {"Nb–O": 2.0, "Sn–O": 2.3}, "neighbours": {"Sn": "8 O (2 at 2.30 and 6 at 2.73 Å, the nearest two 180° apart)", "Nb": "6 O at 2.00 Å [NbO₆ octahedron]", "O1": "4 Sn at 2.30 Å", "O2": "2 Nb at 2.00 Å (140° apart) and 2 Sn at 2.73 Å"}, "shortest_distances_of_other_pairs_Å": {"Sn–Sn": 3.75, "Sn–Nb": 3.75, "Nb–Nb": 3.75}, "lowest_mixture_of_other_formulas": [{"formula": "SnNb2O6", "space_group": "C2/c", "share_of_atoms": 0.818, "formation_energy_eV_per_atom": -2.587, "structure_is_from": "the Materials Project"}, {"formula": "SnO2", "space_group": "P4_2/mnm", "share_of_atoms": 0.136, "formation_energy_eV_per_atom": -1.869, "structure_is_from": "the Materials Project"}, {"formula": "Sn", "share_of_atoms": 0.045}], "energy_above_that_mixture_meV_per_atom": 144}, "measured": ["Measured: band gap 2.4 eV (pyrochlore).", "Measured: band gap 2.22 eV (pyrochlore, cubic, powder, UV-vis diffuse reflectance).", "Measured: band gap 2.3 eV (powder, diffuse reflectance absorption edge)."], "notes_on_the_results": {"notes": ["Through its 8 O, Sn shares edges with 6 Sn and 6 Nb. Through its 6 O, Nb shares edges with 6 Sn, and corners with 6 Nb (Nb–O–Nb 140°).", "No moments survive from a start with parallel spins.", "The band gap is indirect, from L to Γ. The least direct gap lies at X.", "At its size, the gap in r²SCAN is typically 20 to 40% too narrow, by our tests, and can be under half the real one."]}, "run_times": {"relaxation_and_ground_state": ["The learned potential PET-MAD, first guess at the structure, which DFT may not use (22 atoms): 13 s on 4 vCPUs (Intel Xeon).", "r²SCAN single point, 3 runs (22 atoms): from 8 s (3×3×3 k-mesh) to 10 s (3×3×3 k-mesh, spin-polarised) on 4 vCPUs (AMD EPYC), summing to 27 s.", "r²SCAN relaxation (22 atoms, 3×3×3 k-mesh, 4 steps): 9 s on 4 vCPUs (AMD EPYC).", "r²SCAN single point with band energies, 4 runs (22 atoms, 3×3×3 k-mesh): from 7 s (bands at 8 k-points) to 12 s (bands at 21 k-points) on 4 vCPUs (AMD EPYC), summing to 37 s.", "r²SCAN+SOC single point with band energies (22 atoms, 3×3×3 k-mesh, bands at 7 k-points): 9 s on 16 vCPUs (AMD EPYC).", "Together these used 8.1 vCPU-minutes."]}}